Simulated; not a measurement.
{"formula": "Cu2RhBr6", "space_group": "C2/m", "property": "relaxed structure and formation energy", "method": {"name": "r²SCAN+U+rVV10 (U = 3 eV on Cu)", "program": "dft", "known_error": "On oxides, oxysalts and halides of mono- and divalent Cu in our tests, each left out of the fit of its elements' energies, it missed measured formation enthalpies by 0.02 eV per atom on average. Its competing phases and elements may have used any of our builds. Put on one zero, their energies agreed within 0.13 meV per atom in nine of ten, but about one magnetic run in fifty ended in another state."}, "notes": ["The hull is built from a list of measured and predicted phases of these elements, in the same method. Most of those were relaxed by a learned potential and then loosely by DFT, which in a few left the potential's cell as it was.", "The energies of the metals with a U, and of O₂, F₂ and Cl₂, each have a shift that is fitted to measured formation enthalpies.", "The states at the Fermi level are averaged over about 0.1 eV.", "A label such as Br1 counts that element's sites, in the structure's order.", "The formation energy is relative to Cu's fitted energy, fcc Rh and solid Br₂.", "Our list of phases has no other structure of this formula, so none was compared.", "r²SCAN+U+rVV10 can choose the wrong magnetic order, or give one to a crystal that really has none."], "caution": "Some of these results are doubtful; see the notes after them.", "structure": {"cell": {"a": 14.04, "b": 3.621, "c": 8.636, "beta": 102.1}, "sites": [["Cu", "4i", 0.3277, 0, 0.6422], ["Rh", "2a", 0, 0, 0], ["Br", "4i", 0.1376, 0, 0.5363], ["Br", "4i", 0.173, 0, 0.1473], ["Br", "4i", 0.4601, 0, 0.1741]], "relaxed_in": "r²SCAN+U+rVV10 (U = 3 eV on Cu)", "before_relaxation": {"source": "a calculated one from the Alexandria database", "space_group": "C2/m", "cell": {"a": 15.373, "b": 3.665, "c": 9.059, "beta": 103.88}, "sites": [["Cu", "4i", 0.3304, 0, 0.6308], ["Rh", "2a", 0, 0, 0], ["Br", "4i", 0.1493, 0, 0.5463], ["Br", "4i", 0.1573, 0, 0.1659], ["Br", "4i", 0.4568, 0, 0.1585]]}}, "values": {"formation_energy_eV_per_atom": -0.489, "energy_above_hull_meV_per_atom": 27, "band_gap_eV": 0.0, "states_at_fermi_level_per_eV_per_atom": 0.51, "unenhanced_sommerfeld_coefficient_mJ_per_K2_per_mol_of_atoms": 1.19, "density_g_per_cm3": 5.49, "volume_Å3_per_atom": 23.85, "magnetic_order": "ferromagnetic", "kind_of_order_is_decided_in_this_method": false, "net_moment_μB_per_formula_unit": 1.0, "dimensions_of_bonding": 2, "is_polar": false, "nearest_neighbours_Å": {"Cu–Br": 2.49, "Rh–Br": 2.49}, "neighbours": {"Cu": "6 Br (5 at 2.49 to 2.63 and 1 at 3.07 Å) [CuBr₆ octahedron, uneven bonds, angles 77 to 96°]", "Rh": "6 Br at 2.49 Å [RhBr₆ octahedron, angles 87 to 93°]", "Br1": "3 Cu (2 at 2.49 and 1 at 2.63 Å)", "Br2": "1 Rh at 2.49 Å and 2 Cu at 2.57 Å", "Br3": "2 Rh at 2.49 Å (93° apart) and 1 Cu at 3.07 Å"}, "shortest_distances_of_other_pairs_Å": {"Cu–Cu": 3.44, "Rh–Rh": 3.62, "Cu–Rh": 3.94}, "lowest_mixture_of_other_formulas": [{"formula": "RhBr3", "space_group": "C2/m", "share_of_atoms": 0.444, "formation_energy_eV_per_atom": -0.563, "structure_is_from": "the Materials Project"}, {"formula": "Cu3Br4", "space_group": "P-43m", "share_of_atoms": 0.389, "formation_energy_eV_per_atom": -0.489, "structure_is_from": "OQMD"}, {"formula": "CuBr2", "space_group": "C2/m", "share_of_atoms": 0.167, "formation_energy_eV_per_atom": -0.451, "structure_is_from": "the Materials Project"}], "energy_above_that_mixture_meV_per_atom": 27}, "notes_on_the_results": {"notes": ["DFT reaches this structure both by itself and after a learned potential has taken the relaxation's first steps. No distortion of lower symmetry was looked for, except any that an order of spins or orbitals brings, so the crystal may be unstable against one.", "Through its 6 Br, Cu shares edges with 4 Cu and 2 Rh. Through its 6 Br, Rh shares edges with 4 Cu and 2 Rh.", "The strongest bonds, judged by their lengths, form layers, and the shortest contact between those is Br–Br at 3.59 Å.", "The magnetic order is undecided, since the lowest states are too close to rank with confidence.", "Occupations of the d shells' natural orbitals, out of 1 for each spin, with U = 3 eV on Cu: Cu, majority 1.00 × 3, 0.99 × 2 and minority 1.00 × 3, 0.99, 0.76.", "The electrons with a U may settle in several states, and this is the lowest that a search found in this cell.", "The crystal comes out as a metal with its U, which suits insulators: a U favours moments, and an order of charges or orbitals that would open a gap can be missed."]}, "run_times": {"relaxation_and_ground_state": ["The learned potential PET-MAD, first guess at the structure, which DFT may not use (9 atoms): 21 s on 4 vCPUs (Intel Xeon).", "r²SCAN+U+rVV10 single point, 7 runs (9 atoms): from 11 s to 17 s (both of those: 60 k-points, spin-polarised) on 4 vCPUs (Intel Xeon), summing to 98 s.", "r²SCAN+U+rVV10 single point, 18 runs (spin-polarised, light settings): from 7 s (9 atoms, 144 k-points) to 28 s (18 atoms, 96 k-points) on 16 vCPUs (Intel Xeon), summing to 4.0 min.", "r²SCAN+U+rVV10 search for the lowest filling of the orbitals, 3 runs (9 atoms, 15 k-points, spin-polarised, light settings): 25 s to 2.7 min each on 4 vCPUs (Intel Xeon), summing to 4.2 min.", "r²SCAN+U+rVV10 relaxation, 6 runs (spin-polarised): from 9 s (9 atoms, 60 k-points, 6 steps) to 2.4 min (18 atoms, 240 k-points, 5 steps) on 16 vCPUs (Intel Xeon), summing to 5.1 min.", "r²SCAN+U+rVV10 single point with band energies, 2 runs (9 atoms, 480 k-points, spin-polarised): 26 s (bands at 31 k-points) and 37 s (bands at 320 k-points) on 16 vCPUs (Intel Xeon).", "Together these used 3.1 vCPU-hours."]}}